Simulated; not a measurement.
{"formula": "BaRuGa2Al", "space_group": "P4/mmm", "property": "orbital make-up of the electronic states", "method": {"name": "r²SCAN, with Löwdin's projections of the states", "program": "our DFT code", "known_error": "In our tests on 61 crystals, our DFT code and VASP agreed within 0.05 eV on a centre and 1 point on a share nine times in ten, but another choice of orbitals often changes a share by 10 to 60% of itself, and typically moves a centre by 0.1 eV, or by 0.3 for an early metal's d and 0.7 for a metal's p."}, "notes": ["Our DFT code projects the states on free atoms' orbitals, made orthogonal by Löwdin's method, and our own script averages over energy, so counts and shares are approximate.", "A shell's centre is the mean energy of the middle 80% of its filled states, over all its element's atoms, and its marks are the means around their 10% and 90% points. Its count includes its share of the bonds, so a formally empty shell has one too.", "Energies are from the Fermi level, and states are counted down to −12 eV, or −17 for Ba 5p, Ga 4s, Ga 4p and Al 3p. A shell may have gaps between its marks, so its centre is a mean and needn't be a level. Weight in a distant band can pull a mark far out, and the centre too.", "Densities of states are of both spins, and are converged to about 5%, except beside narrow peaks and in dips. Those at the Fermi level are averaged over about 0.1 eV, so beside a steep edge they take in its tail.", "The rest of the states lies in shells that aren't named, such as most elements' outer s, or in no orbital, as between the atoms. Most metals' empty p shells aren't projected on, so their neighbours' counts and shares take in part of that weight.", "The empty d shell of Ba is projected on for the shares, and not for the counts.", "The d shell of Ba is wide enough to take in part of the neighbours' states, so its weight at the Fermi level can be too high.", "These states are calculated without spin–orbit coupling, which would split Ba 5p."], "values": {"filled_shells": {"Ba 5p": {"electrons_per_atom": 5.9, "centre_eV": -14.0, "lower_mark_eV": -14.1, "upper_mark_eV": -12.9}, "Ru 4d": {"electrons_per_atom": 7.6, "centre_eV": -3.1, "lower_mark_eV": -4.9, "upper_mark_eV": -1.9}, "Ga 4s": {"electrons_per_atom": 1.3, "centre_eV": -6.48, "lower_mark_eV": -8.0, "upper_mark_eV": -4.5}, "Ga 4p": {"electrons_per_atom": 2.1, "centre_eV": -2.88, "lower_mark_eV": -7.4, "upper_mark_eV": -0.7}, "Al 3p": {"electrons_per_atom": 2.0, "centre_eV": -2.96, "lower_mark_eV": -8.1, "upper_mark_eV": -0.7}}, "states_at_the_fermi_level_per_eV_per_atom": 0.51, "mean_states_per_eV_per_atom_in_ranges_from_the_fermi_level": {"−1.5 to 0 eV": 0.3, "−0.3 to 0 eV": 0.44, "0 to 0.3 eV": 0.41, "0 to 1.5 eV": 0.5}, "shares_at_the_fermi_level_percent": {"Ba 5d": 41, "Ru 4d": 29, "Ga 4p": 18, "Al 3p": 9, "the rest": 3}, "states_at_the_fermi_level_per_eV_per_atom_of_its_element": {"Ba 5d": 1.03, "Ru 4d": 0.72, "Ga 4s": 0.004, "Ga 4p": 0.23, "Al 3p": 0.23}}, "structure": {"cell": {"a": 4.848, "c": 4.793}, "sites": [["Ba", "1a", 0, 0, 0], ["Ru", "1d", 0.5, 0.5, 0.5], ["Ga", "2e", 0, 0.5, 0.5], ["Al", "1c", 0.5, 0.5, 0]], "relaxed_in": "r²SCAN", "starting_structure": "a calculated one from the Alexandria database"}, "ground_state": {"method": "r²SCAN", "program": "our DFT code", "energy_above_hull_meV_per_atom": 124, "magnetic_order": "none"}, "notes_on_the_results": {"notes": ["Within 1.5 eV of the Fermi level the density of states, per eV and atom and averaged over about 0.1 eV, is highest (0.99) at +1.20 eV. Within 1.5 eV of the Fermi level it is lowest (0.18) at −0.85 eV."]}, "run_times": {"this_property": ["Our DFT code, r²SCAN single point with density of states, 2 runs (5 atoms, 8×8×8 k-mesh, 14×14×14 k-mesh for the density of states): 20 s each on 4 vCPUs (AMD EPYC).", "Of these, the runs added for the analysis of the shells (methods run: r²SCAN) used 80 vCPU-seconds.", "Of these, the runs added for the analysis of the Fermi level (methods run: r²SCAN) used 80 vCPU-seconds.", "A calculation may also rest on runs that weren't added for it."]}}